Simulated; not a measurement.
{"formula": "La4Sb2AsN2", "space_group": "C2/m", "property": "electric field gradients and quadrupole couplings", "method": {"name": "r²SCAN+rVV10", "program": "dft", "known_error": "In our tests on 74 crystals, 83 quadrupole couplings of various elements lay typically 10% from the measured ones, and within 25% four times in five, though small ones can be far off."}, "notes": ["The gradients are for atoms at rest. Vzz is the tensor's principal value of largest size. A coupling is the size of eQVzz/h, for the isotope's tabulated quadrupole moment Q (Stone, IAEA, INDC(NDS)-0833, 2021). A site's number counts its element's sites in the structure's order.", "Spin–orbit coupling is left out, which can move the gradients at and beside Sb. In our tests it moved some heavy elements' by next to nothing, and Bi's in Bi₂Se₃ by over half."], "caution": "Some of these results are doubtful; see the notes after them.", "structure": {"cell": {"a": 16.325, "b": 4.251, "c": 9.034, "beta": 120.17}, "sites": [["La", "4i", 0.224, 0, 0.1351], ["La", "4i", 0.4786, 0, 0.2122], ["Sb", "4i", 0.0966, 0, 0.5615], ["As", "2a", 0, 0, 0], ["N", "4i", 0.3228, 0, 0.0175]], "relaxed_in": "r²SCAN+rVV10", "starting_structure": "a calculated one from the Alexandria database"}, "values": {"sites": {"La1": {"Vzz_1e21_V_per_m2": 15.2, "asymmetry": 0.28, "isotope": "139La", "quadrupole_coupling_size_MHz": 75.5, "highest_NQR_line_MHz": 16.1}, "La2": {"Vzz_1e21_V_per_m2": -7.6, "asymmetry": 0.51, "isotope": "139La", "quadrupole_coupling_size_MHz": 37.9, "highest_NQR_line_MHz": 7.89}, "Sb": {"Vzz_1e21_V_per_m2": 29.2, "asymmetry": 0.82, "isotope": "121Sb", "quadrupole_coupling_size_MHz": 383, "highest_NQR_line_MHz": 104}, "As": {"Vzz_1e21_V_per_m2": 5.14, "asymmetry": 0.81, "Vzz_axis": "at 75° to its shortest bond (to La)", "isotope": "75As", "quadrupole_coupling_size_MHz": 38.7, "highest_NQR_line_MHz": 21.3}, "N": {"Vzz_1e21_V_per_m2": -1.18, "asymmetry": 0.29, "isotope": "14N", "quadrupole_coupling_size_MHz": 0.582, "highest_NQR_line_MHz": 0.479}}}, "ground_state": {"method": "r²SCAN+rVV10", "program": "dft", "energy_above_hull_meV_per_atom": 60, "magnetic_order": "none"}, "notes_on_the_results": {"notes": ["By Löwdin's projections, As's p orbital along the axis of Vzz holds 1.36 electrons, and the two across it 1.32 each on average. These counts move charge from anions to cations, so they compare only between sites with like neighbours, and to about 0.03 electron. In our tests an imbalance of under 0.2 electron followed the gradient poorly.", "At La1, La2, Sb and N, a coarser mesh of k-points may change the gradient by up to a quarter, or by 0.04 × 10²¹ V/m² where it is small.", "Where the asymmetry is near 1, Vzz's sign and axis say little."]}, "run_times": {"this_property": ["r²SCAN+rVV10 single point with electric field gradients, 2 runs (9 atoms): 26 s (756 k-points) and 36 s (1,620 k-points) on 16 vCPUs (AMD EPYC).", "r²SCAN+rVV10 single point (9 atoms, 360 k-points): 24 s on 16 vCPUs (AMD EPYC).", "Together these used 23 vCPU-minutes."]}}